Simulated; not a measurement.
{"formula": "Cs4Pm3BiS8", "space_group": "R-3m", "property": "relaxed structure and formation energy", "method": {"name": "r²SCAN+rVV10", "program": "our DFT code"}, "notes": ["A learned potential took the relaxation's first steps, and DFT finished it. No distortion of lower symmetry was looked for, except any that an order of spins or orbitals brings, so the crystal may be unstable against one.", "The values with spin–orbit coupling rest on a further run, with no atom moved. All the others leave it out. In our tests on four compounds of Pb, formation energies lay 0.12 eV per atom below measured enthalpies on average without the coupling, and 0.03 below with it.", "The hull is built from a list of measured and predicted phases of these elements, in the same method. Most of those were relaxed by a learned potential and then loosely by DFT, which in a few left the potential's cell as it was.", "The density takes Pm's mass number as 145.", "A label such as Cs1 counts that element's sites, in the structure's order.", "The formation energy is relative to bcc Cs, double hcp Pm, rhombohedral Bi and orthorhombic S₈.", "Our list of phases has no other structure of this formula, so none was compared.", "Pm is calculated as trivalent, with its 4f electrons held in the core, so their moment and levels are left out. Its PAW file is pslibrary's, regenerated with an added f projector that was set by agreement with VASP.", "Holding 4f in the core leaves false steps in formation energy from one lanthanide to the next. The energy above the hull mostly cancels these steps. A frozen 4f shell overstates the lanthanides' contraction. In our r²SCAN tests against measured cells, insulators' volumes were typically 2% too large with Pr or Nd and 1 to 2% too small with Dy to Tm, against 0.5% too large with Y, La or Lu.", "Promethium has no stable isotope, so this crystal is radioactive.", "The gap in r²SCAN+rVV10 is usually too narrow, but the 4f levels that are left out, above all Pr's and Tb's, can really lie inside a wide gap, and make the real one narrower still.", "Its values with spin–orbit coupling are our DFT code's without it, plus the changes that VASP finds in r²SCAN, since our DFT code can't add it with our PAW files that hold 4f electrons in the core."], "caution": "Some of these results are doubtful; see the notes after them.", "structure": {"cell": {"a": 8.346, "c": 24.122}, "sites": [["Cs", "3a", 0, 0, 0], ["Cs", "9e", 0.5, 0, 0], ["Pm", "9d", 0.5, 0, 0.5], ["Bi", "3b", 0, 0, 0.5], ["S", "6c", 0, 0, 0.2292], ["S", "18h", 0.1662, 0.8338, 0.1038]], "relaxed_in": "r²SCAN+rVV10", "before_relaxation": {"source": "a calculated one from the Alexandria database", "space_group": "R-3m", "cell": {"a": 8.448, "c": 24.237}, "sites": [["Cs", "3a", 0, 0, 0], ["Cs", "9e", 0.5, 0, 0], ["Pm", "9d", 0.5, 0, 0.5], ["Bi", "3b", 0, 0, 0.5], ["S", "6c", 0, 0, 0.2284], ["S", "18h", 0.1659, 0.8341, 0.1044]]}}, "values": {"formation_energy_eV_per_atom": -1.844, "energy_above_hull_meV_per_atom": 0, "band_gap_eV": 2.41, "density_g_per_cm3": 4.9, "volume_Å3_per_atom": 30.31, "magnetic_order_without_4f_moments": "none", "formation_energy_with_spin_orbit_eV_per_atom": -1.823, "band_gap_with_spin_orbit_eV": 2.38, "dimensions_of_bonding": 3, "is_polar": false, "nearest_neighbours_Å": {"Pm–S": 2.84, "Bi–S": 2.85, "Cs–S": 3.47}, "neighbours": {"Cs1": "6 S at 3.47 Å", "Cs2": "6 S at 3.48 Å", "Pm": "6 S at 2.84 Å [PmS₆ octahedron, angles 86 to 94°]", "Bi": "6 S at 2.85 Å [BiS₆ octahedron, angles 86 to 94°]", "S1": "3 Pm at 2.84 Å and 3 Cs at 3.48 Å", "S2": "2 Pm at 2.84 Å, 1 Bi at 2.85 Å and 3 Cs (1 at 3.47 and 2 at 3.48 Å)"}, "lowest_mixture_of_other_formulas": [{"formula": "CsPmS2", "space_group": "P6_3/mmc", "share_of_atoms": 0.75, "formation_energy_eV_per_atom": -2.147, "structure_is_by_analogy": true}, {"formula": "CsBiS2", "space_group": "R-3m", "share_of_atoms": 0.25, "formation_energy_eV_per_atom": -0.935, "structure_is_by_analogy": true}], "energy_above_that_mixture_meV_per_atom": 0}, "notes_on_the_results": {"notes": ["Through its 6 S, Pm shares edges with 4 Pm and 2 Bi. Through its 6 S, Bi shares edges with 6 Pm. That count leaves out Cs.", "No moments survive from a start with parallel spins.", "Whether the band gap is direct is left open, since the calculated cell is nearly 4 copies of a smaller one, whose bands it folds together.", "In VASP's r²SCAN, the gap with spin–orbit coupling is 2.44 eV, against 2.47 eV without it."], "on_the_method": {"known_error": "On compounds with a large volume per atom in our tests, it missed measured formation enthalpies by 0.06 eV per atom and volumes by 1.7% on average. Its competing phases and elements may have used any of our builds. Put on one zero, their energies agreed within 0.13 meV per atom in nine of ten, but about one magnetic run in fifty ended in another state."}}, "run_times": {"relaxation_and_ground_state": ["The learned potential PET-OMat, first guess at the structure, which DFT may not use (16 atoms): 12 s on 4 vCPUs (AMD EPYC).", "Our DFT code, r²SCAN+rVV10 single point (16 atoms, 25 k-points, spin-polarised): 23 s on 4 vCPUs (Intel Xeon).", "Our DFT code, r²SCAN+rVV10 single point (16 atoms, 108 k-points): 9 s on 16 vCPUs (Intel Xeon).", "Our DFT code, r²SCAN+rVV10 relaxation (16 atoms, 25 k-points, 4 steps): 12 s on 16 vCPUs (Intel Xeon).", "Our DFT code, r²SCAN+rVV10 single point with band energies, 2 runs (16 atoms, 25 k-points): 9 s (bands at 29 k-points) and 10 s (bands at 17 k-points) on 16 vCPUs (Intel Xeon)."]}}